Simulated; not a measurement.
{"series": "H in the O vacancy → the vacancy + H on a nearby anion, in a cell of charge +1, at the vacancy that O166 leaves in a stack of amorphous HfO₂ on monolayer MoS₂, and in stacks of the same bonding, by the sheet's metal", "what_changes": "the sheet's metal", "about": "These values are gathered from the members' own records, and the series may have further members that aren't given here. A pair of members is compared in the methods that have both. The methods disagree on it if two put it in opposite orders, each by more than any stated margin, and it's otherwise too close to tell if one is within that margin. Signs are counted likewise. A percentage is null where the mean size is within the margin. Agreement between methods doesn't show that they're right.", "quantities": [{"quantity": "the barrier from the start, in eV", "methods_and_checks": ["Plane-wave PAW DFT, with waves that fade out about a cutoff of 510 eV and end at 561, the one k-point (¼, ¼, ¼) and 0.01 eV of Gaussian smearing. A learned potential proposed each route, and r²SCAN and HSE06 each relaxed its ends and its elastic band, unless a member's note says otherwise. The other hybrids are single points on HSE06's path, and the other functionals on r²SCAN's. Each member has its own lowest route, so the partner atoms can differ, as well as what the series changes. A route has a start and an end. Each is this route's own local minimum, with the reactants or the products side by side, and their lowest form can lie well under it. In this stack r²SCAN has rVV10 and HSE06 has D3(BJ), and the others have no dispersion. Against 10 measured activation energies of H₂'s reaction with dangling bonds and of the H's loss, with zero-point terms, HSE06 was 0.35 eV off on average (16% of their size). That missed our marks, but beat predicting no change between like cases. The others' mean misses were: HISS 0.36 eV (17%), r²SCAN 0.39 eV (18%). At the Si and Ge of a channel, its barriers counted from H₂ in the gas were on average 0.33 eV too low (21%), and its energies to free an H atom 0.48 eV too high (18%). Some of the measured barriers count from H₂ dissolved in the oxide, which could move that first error by 0.1 eV (6%) either way. Those are all in Si, SiGe, SiC or SiO₂, and no other material's, passivant's or step's energy was checked."], "members": [{"member": "Mo: a vacancy of O, with monolayer MoS₂", "note": "In r²SCAN another route's end, with the products placed otherwise, lies 0.40 eV under this one's, so the barrier from there is that much higher. The two paths differ in whether Hf52–O143 changes, so some of the functionals' spread may come from that.", "HSE06": 2.43, "HISS": 2.65, "r²SCAN": 2.46}, {"member": "W: a vacancy of O, with monolayer WS₂", "note": "In r²SCAN another route's end, with the products placed otherwise, lies 0.25 eV under this one's, so the barrier from there is that much higher. The two paths differ in whether Hf52–O143 changes, so some of the functionals' spread may come from that.", "HSE06": 2.43, "HISS": 2.64, "r²SCAN": 2.46}], "agreement": {"margin": 0.05, "all methods": {"on_each_member's_sign": {"agree": 2, "disagree": 0}, "on_each_pair's_order": {"agree": 0, "disagree": 0, "too_close_to_tell": 1}}, "HISS against HSE06": {"on_each_member's_sign": {"agree": 2, "disagree": 0}, "on_each_pair's_order": {"agree": 0, "disagree": 0, "too_close_to_tell": 1}, "mean_difference": 0.215, "mean_absolute_difference_as_percent_of_the_mean_size": 8.8, "mean_absolute_difference_in_changes_between_members_as_percent_of_their_mean_size": null}, "r²SCAN against HSE06": {"on_each_member's_sign": {"agree": 2, "disagree": 0}, "on_each_pair's_order": {"agree": 0, "disagree": 0, "too_close_to_tell": 1}, "mean_difference": 0.03, "mean_absolute_difference_as_percent_of_the_mean_size": 1.2, "mean_absolute_difference_in_changes_between_members_as_percent_of_their_mean_size": null}}}, {"quantity": "the reverse barrier, in eV", "methods_and_checks": ["Plane-wave PAW DFT, with waves that fade out about a cutoff of 510 eV and end at 561, the one k-point (¼, ¼, ¼) and 0.01 eV of Gaussian smearing. A learned potential proposed each route, and r²SCAN and HSE06 each relaxed its ends and its elastic band, unless a member's note says otherwise. The other hybrids are single points on HSE06's path, and the other functionals on r²SCAN's. Each member has its own lowest route, so the partner atoms can differ, as well as what the series changes. A route has a start and an end. Each is this route's own local minimum, with the reactants or the products side by side, and their lowest form can lie well under it. In this stack r²SCAN has rVV10 and HSE06 has D3(BJ), and the others have no dispersion. Against 10 measured activation energies of H₂'s reaction with dangling bonds and of the H's loss, with zero-point terms, HSE06 was 0.35 eV off on average (16% of their size). That missed our marks, but beat predicting no change between like cases. The others' mean misses were: HISS 0.36 eV (17%), r²SCAN 0.39 eV (18%). At the Si and Ge of a channel, its barriers counted from H₂ in the gas were on average 0.33 eV too low (21%), and its energies to free an H atom 0.48 eV too high (18%). Some of the measured barriers count from H₂ dissolved in the oxide, which could move that first error by 0.1 eV (6%) either way. Those are all in Si, SiGe, SiC or SiO₂, and no other material's, passivant's or step's energy was checked."], "members": [{"member": "Mo: a vacancy of O, with monolayer MoS₂", "note": "In r²SCAN another route's end, with the products placed otherwise, lies 0.40 eV under this one's, so the barrier from there is that much higher. The two paths differ in whether Hf52–O143 changes, so some of the functionals' spread may come from that.", "HSE06": 0.47, "HISS": 0.57}, {"member": "W: a vacancy of O, with monolayer WS₂", "note": "In r²SCAN another route's end, with the products placed otherwise, lies 0.25 eV under this one's, so the barrier from there is that much higher. The two paths differ in whether Hf52–O143 changes, so some of the functionals' spread may come from that.", "HSE06": 0.47, "HISS": 0.57, "r²SCAN": 0.42}], "agreement": {"margin": 0.05, "all methods": {"on_each_member's_sign": {"agree": 2, "disagree": 0}, "on_each_pair's_order": {"agree": 0, "disagree": 0, "too_close_to_tell": 1}}, "HISS against HSE06": {"on_each_member's_sign": {"agree": 2, "disagree": 0}, "on_each_pair's_order": {"agree": 0, "disagree": 0, "too_close_to_tell": 1}, "mean_difference": 0.1, "mean_absolute_difference_as_percent_of_the_mean_size": 21.3, "mean_absolute_difference_in_changes_between_members_as_percent_of_their_mean_size": null}}}, {"quantity": "the reaction energy, in eV", "methods_and_checks": ["Plane-wave PAW DFT, with waves that fade out about a cutoff of 510 eV and end at 561, the one k-point (¼, ¼, ¼) and 0.01 eV of Gaussian smearing. A learned potential proposed each route, and r²SCAN and HSE06 each relaxed its ends and its elastic band, unless a member's note says otherwise. The other hybrids are single points on HSE06's path, and the other functionals on r²SCAN's. Each member has its own lowest route, so the partner atoms can differ, as well as what the series changes. A route has a start and an end. Each is this route's own local minimum, with the reactants or the products side by side, and their lowest form can lie well under it. In this stack r²SCAN has rVV10 and HSE06 has D3(BJ), and the others have no dispersion. Against 10 measured activation energies of H₂'s reaction with dangling bonds and of the H's loss, with zero-point terms, HSE06 was 0.35 eV off on average (16% of their size). That missed our marks, but beat predicting no change between like cases. The others' mean misses were: HISS 0.36 eV (17%), r²SCAN 0.39 eV (18%). At the Si and Ge of a channel, its barriers counted from H₂ in the gas were on average 0.33 eV too low (21%), and its energies to free an H atom 0.48 eV too high (18%). Some of the measured barriers count from H₂ dissolved in the oxide, which could move that first error by 0.1 eV (6%) either way. Those are all in Si, SiGe, SiC or SiO₂, and no other material's, passivant's or step's energy was checked."], "members": [{"member": "Mo: a vacancy of O, with monolayer MoS₂", "note": "In r²SCAN another route's end, with the products placed otherwise, lies 0.40 eV under this one's, so the barrier from there is that much higher. The two paths differ in whether Hf52–O143 changes, so some of the functionals' spread may come from that.", "HSE06": 1.96, "HISS": 2.07}, {"member": "W: a vacancy of O, with monolayer WS₂", "note": "In r²SCAN another route's end, with the products placed otherwise, lies 0.25 eV under this one's, so the barrier from there is that much higher. The two paths differ in whether Hf52–O143 changes, so some of the functionals' spread may come from that.", "HSE06": 1.96, "HISS": 2.07, "r²SCAN": 2.04}], "agreement": {"margin": 0.05, "all methods": {"on_each_member's_sign": {"agree": 2, "disagree": 0}, "on_each_pair's_order": {"agree": 0, "disagree": 0, "too_close_to_tell": 1}}, "HISS against HSE06": {"on_each_member's_sign": {"agree": 2, "disagree": 0}, "on_each_pair's_order": {"agree": 0, "disagree": 0, "too_close_to_tell": 1}, "mean_difference": 0.11, "mean_absolute_difference_as_percent_of_the_mean_size": 5.6, "mean_absolute_difference_in_changes_between_members_as_percent_of_their_mean_size": null}}}]}